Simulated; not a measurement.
{"formula": "C8H12CdN6O4S2", "space_group": "P2_1/c", "property": "Bader charges", "method": {"name": "r²SCAN+rVV10, with Bader's analysis of the density", "program": "our DFT code", "known_error": "In our tests on over 100 crystals, our DFT code's and VASP's mean charges of an element differed by 0.01 e in the median, and by about 0.3 e at most, in perchlorates, where our DFT code's match a calculation with all the electrons."}, "notes": ["Sites are numbered by element in the order of the structure's list, and are given only where an element's atoms differ by 0.05 e or more.", "A Bader charge is not an oxidation state: in a salt it's usually smaller, and in an alloy it also counts how the atoms share the space.", "Our own script averages the atoms' charges, and gives any maximum of the density on a bond between two like atoms of a non-metal or metalloid to those atoms.", "The remaining notes are on the crystal's structure and ground state.", "The gap in r²SCAN+rVV10 is typically 20 to 30% too narrow, by our tests."], "structure": {"cell": {"a": 8.294, "b": 6.966, "c": 13.965, "beta": 109.06}, "sites": [["Cd", "2a", 0, 0, 0], ["C", "4e", 0.3649, 0.21, 0.9895], ["C", "4e", 0.374, 0.6663, 0.9002], ["C", "4e", 0.3889, 0.7369, 0.5721], ["C", "4e", 0.465, 0.7424, 0.9951], ["O", "4e", 0.0621, 0.0945, 0.1709], ["O", "4e", 0.1708, 0.0531, 0.7433], ["N", "4e", 0.223, 0.1724, 0.9763], ["N", "4e", 0.3077, 0.6047, 0.8197], ["N", "4e", 0.4773, 0.6617, 0.6608], ["H", "4e", 0.0889, 0.2309, 0.1897], ["H", "4e", 0.0997, -0.0079, 0.7786], ["H", "4e", 0.155, 0.022, 0.2192], ["H", "4e", 0.1727, 0.537, 0.1898], ["H", "4e", 0.4195, 0.6491, 0.7143], ["H", "4e", 0.3971, 0.1219, 0.8199], ["S", "4e", 0.1823, 0.6844, 0.0488]], "relaxed_in": "r²SCAN+rVV10", "starting_structure": "a measured one from the Crystallography Open Database"}, "values": {"mean_charges_e": {"Cd": 1.29, "C": 0.65, "O": -1.26, "N": -1.35, "H": 0.58, "S": -0.21}, "charges_of_unlike_sites_e": {"C1": 0.93, "C2": 0.95, "C3": 0.47, "C4": 0.27, "N1": -1.35, "N2": -1.37, "N3": -1.32, "H1": 0.65, "H2": 0.63, "H3": 0.63, "H4": 0.6, "H5": 0.48, "H6": 0.51}, "mean_basin_volumes_Å3": {"Cd": 15.5, "C": 8.9, "O": 19.0, "N": 19.9, "H": 2.2, "S": 30.2}}, "ground_state": {"method": "r²SCAN+rVV10", "program": "our DFT code", "energy_above_hull_meV_per_atom": 216, "magnetic_order": "none"}, "notes_on_the_results": {"notes": ["The basins leave out 3% of the cell, where the density is under 0.001 electrons per bohr³."]}, "run_times": {"this_property": ["Our DFT code, r²SCAN+rVV10 single point with Bader charges (66 atoms, 60 k-points): 31 s on 16 vCPUs (AMD EPYC)."]}}